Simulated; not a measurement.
{"formula": "NiPu2O8", "space_group": "C2/m", "property": "magnetic ordering temperature, exchange couplings and magnons", "method": {"name": "r²SCAN+U (U = 2.4 eV on Ni and 1 eV on Pu) fit to collinear orders' energies, with a classical Monte Carlo", "program": "The DFT code and UppASD 6.0.2", "known_error": "On oxides and fluorides with a U it was mostly too low, and came within a quarter of the measured ordering temperature for 7 of 9 in our first test but only 1 of 11 in a second, where it gave 0.1 to 2 times the measured one, and it was far too high for a ferromagnetic iodide."}, "notes": ["These values belong to the calculated collinear order, which may well not be the real one, and another order would have others.", "The couplings are from the energies of collinear orders, with the relaxed crystal held. 25 runs were made, in cells of up to 22 atoms. The k-meshes have 32 to 64 points.", "The Curie–Weiss temperature is much rougher than an ordering temperature, and can have the wrong sign where couplings compete.", "With a U the couplings and magnons may still be too strong. Classical spins order too low, which can hide that in the temperature.", "The remaining notes are on the crystal's structure and ground state.", "In our tests on oxides, the gap in r²SCAN with a U missed measured ones by 0.5 eV on average, and was about as often too wide as too narrow.", "With spin–orbit coupling a gap in r²SCAN+U is usually too narrow, so it needn't be nearer the real one than the gap without.", "r²SCAN+U can choose the wrong magnetic order, or give one to a crystal that really has none."], "caution": "Some of these results are doubtful; see the notes after them.", "values": {"neel_temperature_K": null}, "structure": {"cell": {"a": 8.962, "b": 6.442, "c": 4.828, "beta": 101.09}, "sites": [["Ni", "2a", 0, 0, 0], ["Pu", "4i", 0.3478, 0, 0.7319], ["O", "4i", 0.1427, 0, 0.7373], ["O", "4i", 0.435, 0, 0.2263], ["O", "8j", 0.1447, 0.213, 0.2431]], "relaxed_in": "r²SCAN+U (U = 2.4 eV on Ni and 1 eV on Pu)", "starting_structure": "a calculated one from the Alexandria database"}, "ground_state": {"method": "r²SCAN+U", "program": "dft", "energy_above_hull_meV_per_atom": 256, "magnetic_order": "antiferromagnetic", "kind_of_order_is_decided_in_this_method": false}, "notes_on_the_results": {"notes": ["Because of the f moments of Pu, none of the figures below is given as a value.", "They are fitted to E = −Σ J e·e over pairs of unit vectors, so a positive J favours parallel spins. There are 16 couplings, out to 6.4 Å, which take in those of longer bonds. Of the couplings, 3 are too small to tell from none, and taken as none. The fit misses the energies by 0.03 meV per spin, where those energies span 33 meV per spin. The spins are Ni 2.0 and Pu 1.0 μB, by the orders' net moments. Spin–orbit coupling is left out, and the functional describes the f moments of Pu badly, so what follows may be far from the truth.", "The chief couplings in meV, each with the first atom's number of such neighbours and how their spins lie: Pu–Pu −1.7 (1 at 3.38 Å, parallel), −1.1 (1 at 3.85 Å, opposed), +0.20 (2 at 4.12 Å, opposed), −0.07 (2 at 4.68 Å, parallel), −0.08 (4 at 5.52 Å, parallel), −0.05 (1 at 6.20 Å, opposed), −0.25 (2 at 6.44 Å, parallel); Ni–Pu +11.5 (2 at 3.60 Å, parallel), +6.3 (4 at 3.64 Å, parallel), +0.02 (4 at 5.16 Å, opposed), +0.16 (2 at 5.74 Å, parallel); Ni–Ni +1.0 (4 at 5.52 Å, parallel), −1.4 (2 at 6.44 Å, parallel).", "All of one atom's couplings add up to: Ni +49.5, Pu +22.2 meV. In such a sum each counts as positive where it favours this order. In the model, parallel spins lie 0.42 meV per spin above this order, with the structure held.", "In the model this order is stable against every small turn, so no spiral, canting or other order lies lower.", "In a classical Monte Carlo (UppASD) it orders at 63 K, against 131 K in mean field. The Curie–Weiss temperature is +124 K for these classical spins.", "Magnons, by UppASD's linear spin-wave theory without anisotropy: their band is 97 meV wide, and long waves travel at 2.1 km/s in the fastest direction and 0.40 in the slowest.", "With the same couplings, quantum spins that all had one S would have mean-field and Curie–Weiss temperatures (S + 1)/S times as large as these classical ones. But the model's moments differ in size, and if the real spins do too, no such factor holds.", "The remaining notes are on the crystal's structure and ground state.", "The ground state's moments on plutonium are the spins alone, without the orbital moments that spin–orbit coupling brings. The real moments on plutonium, and their order, may be quite different, or they may vanish.", "The magnetic order is undecided, since the lowest states are too close to rank with confidence.", "The gap depends on the order: in r²SCAN+U and on the same k-points, another state, with a net moment of 4.0 μB per formula unit, has a gap that is 0.25 eV narrower."]}, "run_times": {"this_property": ["r²SCAN+U single point, 16 runs (spin-polarised): from 40 s (11 atoms, 64 k-points) to 1.9 min (22 atoms, 36 k-points) on 4 vCPUs, summing to 17 min.", "r²SCAN+U single point, 9 runs (22 atoms, spin-polarised): from 17 s (40 k-points) to 83 s (32 k-points) on 16 vCPUs, summing to 5.7 min.", "UppASD, classical Heisenberg Monte Carlo temperature scan with the model's ground state and spin waves (6 spins and 56 couplings per cell, supercells of some thousands of spins): 46 s on 16 vCPUs (AMD EPYC).", "Together these used 2.9 vCPU-hours."]}}